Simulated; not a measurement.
{"formula": "Ag2HgSnTe2Se2", "space_group": "Fmm2", "property": "surface energy and work function", "of": {"face": "(1 1 1)", "terminations": ["half a plane of Hg, with Se at 0.75 Å beneath it as cut", "half a plane of Hg, with Te at 0.70 Å beneath it as cut"]}, "method": {"name": "r²SCAN+rVV10 on a slab", "program": "dft", "known_error": "In our r²SCAN tests, work functions were 0.2 eV too low on average and up to 0.7 (37 faces of 16 crystals), and five elements' mean surface energies within 21% of measurement; compounds' are untested."}, "notes": ["The surface stress is rough: in our test on one face of a metal, it went from 0.8 to 1.9 N/m with the mesh and the thickness.", "The cut leaves half of one plane on each side, and a face that ends in a whole plane can have very different values.", "The cut breaks 2.3 Ag–Se (2.62 Å), 2.3 Ag–Te (2.76 Å), 2.3 Hg–Se (2.74 Å) and 2.3 Hg–Te (2.81 Å) bonds per nm², for the two new faces together.", "The slab's two sides differ, so its energy and stress are their means, and any pair of numbers is in the order of the terminations.", "The slab is bare and stoichiometric. A learned potential (PET-OMat) chose its cut and starting positions, from which r²SCAN+rVV10 relaxed it, with its middle held. A reconstruction may have been missed, and no other thickness was tried.", "The values leave out spin–orbit coupling.", "The remaining notes are on the crystal's structure and ground state.", "r²SCAN+rVV10 puts Cu's and Ag's filled d levels too high, so such a compound's gap is typically 0.6 to 1.1 eV too narrow, and can close."], "caution": "Some of these results are doubtful; see the notes after them.", "structure": {"cell": {"a": 8.687, "b": 8.952, "c": 12.519}, "sites": [["Ag", "8b", 0.25, 0.25, 0], ["Hg", "4a", 0, 0, 0.2336], ["Sn", "4a", 0, 0, 0.7296], ["Te", "8c", 0, 0.2447, 0.8641], ["Se", "8d", 0.2409, 0, 0.6086]], "relaxed_in": "r²SCAN+rVV10", "starting_structure": "a calculated one from the Open Quantum Materials Database", "slab": {"atoms": 48, "thickness_A": 16.7, "surface_cell": {"a": 7.62, "b": 11.76, "gamma": 103.1}}}, "values": {"mean_surface_energy_J_per_m2": 0.36, "work_function_eV": null, "mean_tensile_surface_stress_averaged_over_directions_N_per_m": 0.0, "outer_atoms_move_out_from_slab_middle_A": [{"Hg": -1.34}, {"Hg": -1.34}]}, "ground_state": {"method": "r²SCAN+rVV10", "program": "dft", "energy_above_hull_meV_per_atom": 47, "magnetic_order": "none"}, "notes_on_the_results": {"notes": ["The crystal has next to no gap, but the slab has one of 0.38 eV, and its Fermi level is taken at the middle of that. So its levels are unreliable, and aren't given as values.", "Relaxing moves Hg atoms by up to 1.4 Å, so the values are of a face that has rearranged, and may no longer end as it was cut.", "The atoms of so soft a crystal can stay where the learned potential left them, with forces under the limit, so the outer atoms' moves are unsure.", "Another cut of this face gives 0.46 J/m², as the mean of its two sides."]}, "run_times": {"this_property": ["The learned potential PET-OMat, first guess at the structure, which DFT may not use (8 atoms): 8 s on 4 vCPUs (AMD EPYC).", "The learned potential PET-OMat, screening and relaxations of candidate slabs, 3 runs (at most 112 atoms): from 54 s (1 face) to 4.7 min (13 faces) on 16 vCPUs (AMD EPYC), summing to 6.9 min.", "r²SCAN+rVV10 relaxation in a fixed cell, 5 runs (cell with vacuum): from 68 s (24 atoms, 25 k-points, 7 steps) to 4.8 min (48 atoms, 20 k-points, 8 steps) on 16 vCPUs (AMD EPYC), summing to 14 min.", "r²SCAN+rVV10 single point, 9 runs: from 30 s (8 atoms, 960 k-points) to 3.0 min (48 atoms, 40 k-points, cell with vacuum) on 16 vCPUs (AMD EPYC), summing to 15 min.", "r²SCAN+rVV10 single point with band energies, 2 runs (cell with vacuum): 89 s (24 atoms, 64 k-points, bands at 20 k-points) and 4.5 min (48 atoms, 40 k-points, bands at 17 k-points) on 16 vCPUs (AMD EPYC).", "Together these used 11 vCPU-hours.", "These runs were for 5 cuts of its faces together."]}}